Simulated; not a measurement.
{"formula": "HfZrRh2Sb2", "space_group": "R3m", "property": "refractive index and optical absorption", "method": {"name": "r²SCAN by independent particles, moved to HSE06's gap, without excitons, local fields, phonons or spin–orbit coupling", "program": "dft", "known_error": "In our tests on 54 crystals with direct gaps over 1.2 eV, it missed the refractive index measured below the gap by 3% on average, while Abbe numbers were about a quarter too high, and absorption near the edge was often only half the measured."}, "notes": ["If p, d or f levels of Sb form a band edge, spin–orbit coupling mixes them, which can brighten a weak or forbidden transition, though not one that parity forbids.", "The onsets share the error of HSE06's gap. In our tests on 13 compounds of Ru, Rh or Os without moments, to which it gave under 2.3 eV, HSE06's gap was always wider than the measured one, by 0.35 eV on average.", "Coordinates of k are in the reciprocal axes of the conventional cell.", "The remaining notes are on the crystal's structure and ground state.", "The gap in r²SCAN is typically 20 to 30% too narrow, by our tests."], "caution": "Some of these results are doubtful; see the notes after them.", "structure": {"cell": {"a": 4.441, "c": 21.761}, "sites": [["Hf", "3a", 0, 0, 0], ["Zr", "3a", 0, 0, 0.4999], ["Rh", "3a", 0, 0, 0.1245], ["Rh", "3a", 0, 0, 0.6254], ["Sb", "3a", 0, 0, 0.2504], ["Sb", "3a", 0, 0, 0.7496]], "relaxed_in": "r²SCAN", "starting_structure": "a calculated one from the Alexandria database"}, "values": {"refractive_index_at_long_wavelengths": 3.74, "electronic_permittivity": 14.0, "refractive_index_at_589_nm": 4.46, "refractive_index_at_589_nm_by_polarisation": {"across c": 4.46, "along c": 4.47}, "birefringence_at_long_wavelengths": 0.0, "birefringence_at_589_nm": 0.002, "abbe_number": null, "onset_of_direct_absorption_at_1_per_μm_eV": 2.43, "onset_above_band_gap_eV": 0.94, "onset_of_direct_absorption_at_10_per_μm_eV": 2.5, "direct_absorption_at_589_nm_per_μm": 0.006, "efficiency_of_an_ideal_solar_cell_0.5_μm_thick_by_direct_absorption_percent": 7.9}, "ground_state": {"method": "r²SCAN", "program": "dft", "energy_above_hull_meV_per_atom": 0, "magnetic_order": "none"}, "notes_on_the_results": {"notes": ["Every transition is moved up by 0.36 eV, which makes the least direct gap 2.09 eV, as in HSE06. The band gap in HSE06 is 1.50 eV, and without phonons nothing is absorbed between the two.", "The transition across r²SCAN's least direct gap, at the zone-boundary point k = (0, 0.5, 1), is forbidden or nearly so: its Kane energy 2|p|²/m is under 0.01 eV. The first transition at that point whose mean Kane energy is 1 eV or more lies 1.30 eV higher.", "Direct absorption that is under 1 per μm, but can still matter in a thick piece, begins at the least direct gap of 2.09 eV.", "Up to 9 eV, the mean ε₂, smoothed, has peaks of 30 at 3.1 eV, 28 at 3.6 eV and 18 at 5.1 eV.", "Light of 589 nm lies above the direct gap, so the index there is the real part of a complex one, which we haven't tested and which can change fast with the wavelength. The mean index rises by 1.1428 from 656 to 486 nm, for an Abbe number of 3.0, which doesn't count, since the crystal absorbs at or near those wavelengths.", "Sunlight (AM1.5G) offers 29.1 mA/cm² above the band gap of 1.50 eV, of which a film 500 nm thick on a mirror, with no reflection at its front, absorbs 7.4 by direct transitions. With only the radiative loss of a perfect absorber with that gap, a film's efficiency would be 7.9%. With so indirect a gap a real film also absorbs with a phonon's help, as silicon does, and could be far more efficient."]}, "run_times": {"this_property": ["HSE06 single point with band energies (6 atoms, 108 k-points, bands at 2 k-points): 23 s on 16 vCPUs (AMD EPYC).", "r²SCAN single point with independent-particle optics, 2 runs (6 atoms, 196 k-points): 20 s (1 k-point for the optics, 31 empty bands) and 12 min (45 empty bands) on 4 vCPUs (AMD EPYC).", "Together these used 54 vCPU-minutes."]}}